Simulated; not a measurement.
{"formula": "Ca2Mg", "space_group": "I4/mmm", "property": "relaxed structure and formation energy", "method": {"name": "r²SCAN", "program": "dft", "known_error": "On alloys and other crystals with few anions or none in our tests, it missed measured formation enthalpies by 0.05 eV per atom and volumes by 1.5% on average. Its competing phases and elements may have used any of our builds. Put on one zero, their energies agreed within 0.13 meV per atom in nine of ten, but about one magnetic run in fifty ended in another state."}, "notes": ["The hull is built from a list of measured and predicted phases of these elements, in the same method. Most of those were relaxed by a learned potential and then loosely by DFT, which in a few left the potential's cell as it was.", "The states at the Fermi level are averaged over about 0.1 eV.", "The formation energy is relative to fcc Ca and hcp Mg."], "values": {"formation_energy_eV_per_atom": -0.049, "energy_above_hull_meV_per_atom": 17, "cohesive_energy_eV_per_atom": 2.01, "band_gap_eV": 0.0, "states_at_fermi_level_per_eV_per_atom": 0.94, "unenhanced_sommerfeld_coefficient_mJ_per_K2_per_mol_of_atoms": 2.21, "density_g_per_cm3": 1.63, "volume_Å3_per_atom": 35.4, "magnetic_order": "none", "dimensions_of_bonding": 3, "is_polar": false, "nearest_neighbours_Å": {"Ca–Mg": 3.44}, "neighbours": {"Ca": "4 Mg at 3.44 Å and 9 Ca (4 at 3.95, 4 at 3.96 and 1 at 3.98 Å)", "Mg": "8 Ca at 3.44 Å [cube]"}, "shortest_distances_of_other_pairs_Å": {"Mg–Mg": 3.96}, "lowest_mixture_of_other_formulas": [{"formula": "CaMg2", "space_group": "P6_3/mmc", "share_of_atoms": 0.5, "formation_energy_eV_per_atom": -0.131, "structure_is_from": "the Materials Project"}, {"formula": "Ca", "share_of_atoms": 0.5}], "energy_above_that_mixture_meV_per_atom": 17}, "structure": {"cell": {"a": 3.96, "c": 13.546}, "sites": [["Ca", "4e", 0, 0, 0.3529], ["Mg", "2a", 0, 0, 0]], "relaxed_in": "r²SCAN", "before_relaxation": {"source": "a calculated one from the Materials Project", "space_group": "C2/m", "cell": {"a": 14.118, "b": 3.815, "c": 8.14, "beta": 106.39}, "sites": [["Ca", "4i", 0.1385, 0, 0.0546], ["Ca", "4i", 0.1594, 0, 0.5974], ["Mg", "4i", 0.4865, 0, 0.7205]]}}, "notes_on_the_results": {"notes": ["DFT reaches this structure both by itself and after a learned potential has taken the relaxation's first steps. No distortion of lower symmetry was looked for, except any that an order of spins or orbitals brings, so the crystal may be unstable against one.", "The crystal's relaxation began in space group C2/m with 6 atoms in the primitive cell, and ended within 0.03 Å of the higher symmetry of space group I4/mmm.", "No other structure of this formula was found to lie lower.", "The relaxed crystal is itself among the listed phases, one built by analogy.", "No lower state came from starting with parallel or opposed spins. The first, coarse run had moments, which died in the relaxation."]}, "run_times": {"relaxation_and_ground_state": ["The learned potential PET-MAD, first guess at the structure, which DFT may not use (6 atoms): 13 s on 4 vCPUs (Intel Xeon).", "r²SCAN single point, 21 runs: from 3 s (3 atoms, 400 k-points, light settings) to 64 s (12 atoms, 96 k-points, spin-polarised, light settings) on 4 vCPUs, summing to 5.1 min.", "r²SCAN relaxation, 9 runs: from 10 s (6 atoms, 80 k-points, 5 steps) to 62 s (6 atoms, 200 k-points, 7 steps) on 4 vCPUs, summing to 3.6 min.", "r²SCAN single point with band energies (3 atoms, 400 k-points, bands at 184 k-points): 10 s on 4 vCPUs (Intel Xeon Platinum 8259CL).", "Together these used 36 vCPU-minutes."]}}